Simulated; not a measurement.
{"formula": "Gd4Si2O7S3", "space_group": "I4_1/amd", "property": "relaxed structure and formation energy", "method": {"name": "r²SCAN", "program": "dft", "known_error": "On oxides and halides in our tests, it missed measured formation enthalpies by 0.07 eV per atom and volumes by 1% on average. Its competing phases and elements may have used any of our builds. Put on one zero, their energies agreed within 0.13 meV per atom in nine of ten, but about one magnetic run in fifty ended in another state."}, "notes": ["A learned potential took the relaxation's first steps, and DFT finished it. No distortion of lower symmetry was looked for, except any that an order of spins or orbitals brings, so the crystal may be unstable against one.", "The hull is built from a list of measured and predicted phases of these elements, in the same method. Most of those were relaxed by a learned potential and then loosely by DFT, which in a few left the potential's cell as it was.", "A label such as Gd1 counts that element's sites, in the structure's order.", "Our list of phases has no other structure of this formula, so none was compared.", "The gap in r²SCAN is typically 20 to 30% too narrow, by our tests.", "r²SCAN can choose the wrong magnetic order, or give one to a crystal that really has none."], "caution": "Some of these results are doubtful; see the notes after them.", "structure": {"origin_choice": 2, "cell": {"a": 11.775, "c": 13.828}, "sites": [["Gd", "16g", 0.1717, 0.4217, 0.875], ["Gd", "16h", 0, 0.0135, 0.342], ["Si", "16h", 0, 0.1252, 0.0969], ["O", "8e", 0, 0.25, 0.1476], ["O", "16h", 0, 0.0198, 0.1744], ["O", "32i", 0.121, 0.1092, 0.0423], ["S", "4a", 0, 0.75, 0.125], ["S", "4b", 0, 0.25, 0.375], ["S", "16f", 0.3527, 0, 0]], "relaxed_in": "r²SCAN", "before_relaxation": {"source": "a measured one from the Crystallography Open Database", "space_group": "I4_1/amd", "origin_choice": 2, "cell": {"a": 11.775, "c": 13.783}, "sites": [["Gd", "16g", 0.1736, 0.4236, 0.875], ["Gd", "16h", 0, 0.0147, 0.341], ["Si", "16h", 0, 0.1252, 0.0957], ["O", "8e", 0, 0.25, 0.1461], ["O", "16h", 0, 0.0208, 0.1711], ["O", "32i", 0.1199, 0.1104, 0.0402], ["S", "4a", 0, 0.75, 0.125], ["S", "4b", 0, 0.25, 0.375], ["S", "16f", 0.3523, 0, 0]]}}, "values": {"formation_energy_eV_per_atom": -3.132, "energy_above_hull_meV_per_atom": 0, "cohesive_energy_eV_per_atom": 6.52, "band_gap_eV": 2.44, "gap_is_direct": false, "least_direct_gap_eV": 2.48, "density_g_per_cm3": 6.19, "volume_Å3_per_atom": 14.98, "magnetic_order": "ferrimagnetic", "kind_of_order_is_decided_in_this_method": false, "net_moment_μB_per_formula_unit": 0.0, "dimensions_of_bonding": 3, "is_polar": false, "nearest_neighbours_Å": {"Si–O": 1.62, "Gd–O": 2.32, "Gd–S": 2.79}, "neighbours": {"Gd1": "6 O (2 at 2.42, 2 at 2.43 and 2 at 2.56 Å) and 3 S (1 at 2.86 and 2 at 2.89 Å)", "Gd2": "3 O (1 at 2.32 and 2 at 2.46 Å) and 5 S (2 at 2.79, 1 at 2.82 and 2 at 3.37 Å) [1 more O at 3.20 Å]", "Si": "4 O (2 at 1.62, 1 at 1.63 and 1 at 1.64 Å) [SiO₄ tetrahedron, angles 102 to 123°]", "O1": "2 Si at 1.63 Å (129° apart)", "O2 and O3": "1 Si at 1.62 to 1.64 Å and 3 Gd at 2.32 to 2.56 Å", "S1": "4 Gd at 2.86 Å", "S2": "4 Gd at 2.82 Å", "S3": "6 Gd (2 at 2.79, 2 at 2.89 and 2 at 3.37 Å)"}, "shortest_distances_of_other_pairs_Å": {"Si–Si": 2.94, "Gd–Si": 3.16, "Gd–Gd": 3.78}, "lowest_mixture_of_other_formulas": [{"formula": "Gd2SiO4S", "space_group": "Pbcm", "share_of_atoms": 0.75, "formation_energy_eV_per_atom": -3.292, "structure_is_by_analogy": true}, {"formula": "Gd2S3", "space_group": "Pnma", "share_of_atoms": 0.156, "formation_energy_eV_per_atom": -2.356, "structure_is_from": "the Materials Project"}, {"formula": "SiO2", "space_group": "P3_221", "share_of_atoms": 0.094, "formation_energy_eV_per_atom": -3.021, "structure_is_from": "the Materials Project"}], "energy_above_that_mixture_meV_per_atom": -12}, "measured": ["Measured at an unlisted temperature: a = 11.775 Å and c = 13.783 Å (Zeitschrift für Naturforschung B 57, 1427, 2002; COD 7222524). The relaxed volume is 0.3% larger. In the measured cell, the relaxed fractional coordinates put every atom within 0.05 Å of its measured place.", "Measured: density 6.21 g/cm³ (calculated from X-ray cell).", "Measured: volume 14.93 Å³/atom (diffraction)."], "notes_on_the_results": {"notes": ["Through its 6 O and 3 S, Gd1 shares faces with 6 Gd, edges with 2 Gd and 2 Si, and corners with 3 Gd and 2 Si. Through its 3 O and 5 S, Gd2 shares faces with 6 Gd, an edge with 1 Gd, and corners with 9 Gd and 3 Si. Through its 4 O, Si shares edges with 2 Gd, and corners with 5 Gd and 1 Si (Si–O–Si 129°).", "The formation energy is relative to ferromagnetic hcp Gd, diamond Si, O₂ molecules and orthorhombic S₈.", "The relaxed crystal is itself among the listed phases, one from the Materials Project, and the Materials Project or the COD lists a sample in its space group.", "The magnetic order is undecided, since the lowest states are too close to rank with confidence. Its opposed Gd moments are equal, as in an antiferromagnet, and it counts as ferrimagnetic only because no symmetry relates their sites.", "The band gap runs from the top of the valence bands at Γ in the spin of the negative moments to the bottom of the conduction bands at Γ in the other. The least direct gap within one spin lies at a point near k = (0, 0, 0.57). Here k is in the reciprocal axes of the conventional cell."]}, "run_times": {"relaxation_and_ground_state": ["The learned potential PET-OMat, first guess at the structure, which DFT may not use (64 atoms): 18 s on 4 vCPUs (AMD EPYC).", "r²SCAN single point, 85 runs (spin-polarised): from 11 s (64 atoms, 2×2×2 k-mesh, light settings) to 5.4 min (128 atoms, 32 k-points) on 16 vCPUs, summing to 39 min.", "r²SCAN relaxation (64 atoms, 16 k-points, spin-polarised, 5 steps): 43 s on 16 vCPUs (AMD EPYC).", "r²SCAN single point with band energies, 2 runs (64 atoms, 4×4×4 k-mesh, spin-polarised): 72 s (bands at 9 k-points) and 97 s (bands at 33 k-points) on 16 vCPUs.", "Together these used 11 vCPU-hours."]}}